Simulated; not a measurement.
{"formula": "C30H22Br8Cd2N4O12", "space_group": "P-1", "property": "relaxed structure and formation energy", "method": {"name": "r²SCAN+rVV10", "program": "dft", "known_error": "On molecular and organic crystals with hydrogen in our tests, none with a Hubbard U, it put 14 formation energies 0.1 eV per atom below their measured enthalpies, and made volumes 5% too small, on average. Its competing phases and elements may have used any of our builds. Put on one zero, their energies agreed within 0.13 meV per atom in nine of ten, but about one magnetic run in fifty ended in another state."}, "notes": ["The hull is built from a list of measured and predicted phases of these elements, in the same method. Most of those were relaxed by a learned potential and then loosely by DFT, which in a few left the potential's cell as it was.", "The formation energy leaves out zero-point energy, which matters with so much hydrogen.", "An organic compound can lie far above the hull and still keep, since its bonds change only over high barriers.", "The groups are judged by their atoms' distances, and leave out bonds to metals.", "A label such as N1 counts that element's sites, in the structure's order.", "The formation energy is relative to N₂ molecules, H₂ molecules, hcp Cd, graphite, O₂ molecules and solid Br₂.", "Our list of phases has no other structure of this formula, so none was compared.", "The gap in r²SCAN+rVV10 is typically 20 to 30% too narrow, by our tests."], "caution": "Some of these results are doubtful; see the notes after them.", "structure": {"cell": {"a": 9.302, "b": 8.705, "c": 13.464, "alpha": 71.21, "beta": 87.48, "gamma": 66.91}, "sites": [["N", "2i", 0.1212, 0.0473, 0.3037], ["N", "2i", 0.1155, 0.1235, 0.131], ["H", "2i", 0.0832, 0.8992, 0.7898], ["H", "2i", 0.125, 0.7246, 0.6491], ["H", "2i", 0.189, 0.4375, 0.0192], ["H", "2i", 0.1229, 0.442, 0.1287], ["H", "2i", 0.176, 0.4034, 0.8575], ["H", "2i", 0.2744, 0.6893, 0.4042], ["H", "2i", 0.3146, 0.5975, 0.5433], ["H", "2i", 0.3, 0.2096, 0.9215], ["H", "2i", 0.3565, 0.0169, 0.3368], ["H", "2i", 0.354, 0.1049, 0.121], ["H", "2i", 0.3892, 0.7523, 0.4702], ["Cd", "2i", 0.0143, 0.2094, 0.9617], ["C", "2i", 0.006, 0.537, 0.3905], ["C", "2i", -0.0079, 0.4275, 0.7276], ["C", "2i", 0.0346, 0.0943, 0.2127], ["C", "2i", 0.0634, 0.0208, 0.405], ["C", "2i", 0.0738, 0.8463, 0.5832], ["C", "2i", 0.1413, 0.8637, 0.488], ["C", "2i", 0.133, 0.3848, 0.5682], ["C", "2i", 0.1388, 0.4206, 0.4599], ["C", "2i", 0.2667, 0.0463, 0.2778], ["C", "2i", 0.2618, 0.0939, 0.1707], ["C", "2i", 0.2873, 0.718, 0.4757], ["C", "2i", 0.3112, 0.8769, 0.9582], ["C", "2i", 0.4097, 0.6815, 0.9795], ["C", "2i", 0.4487, 0.6119, 0.8977], ["C", "2i", 0.4635, 0.5679, 0.0823], ["O", "2i", 0.0218, 0.7124, 0.2178], ["O", "2i", 0.0093, 0.5396, 0.7601], ["O", "2i", 0.1621, 0.5055, 0.0677], ["O", "2i", 0.1638, 0.9197, 0.9664], ["O", "2i", 0.222, 0.3206, 0.928], ["O", "2i", 0.3785, 0.979, 0.9346], ["Br", "2i", 0.3259, 0.3179, 0.402], ["Br", "2i", 0.3143, 0.2359, 0.6633], ["Br", "2i", 0.3827, 0.7697, 0.7582], ["Br", "2i", 0.4152, 0.6659, 0.1913]], "relaxed_in": "r²SCAN+rVV10", "before_relaxation": {"source": "a measured one from the Crystallography Open Database", "space_group": "P-1", "cell": {"a": 9.394, "b": 9.405, "c": 13.544, "alpha": 69.75, "beta": 88.09, "gamma": 63.28}, "sites": [["N", "2i", 0.1252, 0.0472, 0.3071], ["N", "2i", 0.1338, 0.1089, 0.1353], ["H", "2i", 0.0523, 0.9104, 0.796], ["H", "2i", 0.1095, 0.7356, 0.6364], ["H", "2i", 0.1585, 0.5197, 0.0022], ["H", "2i", 0.2245, 0.4979, 0.1004], ["H", "2i", 0.2273, 0.3824, 0.8763], ["H", "2i", 0.2542, 0.6997, 0.4078], ["H", "2i", 0.2937, 0.6041, 0.5317], ["H", "2i", 0.3423, 0.2284, 0.9551], ["H", "2i", 0.3481, 0.0291, 0.3377], ["H", "2i", 0.3581, 0.0939, 0.1484], ["H", "2i", 0.3702, 0.723, 0.4741], ["Cd", "2i", 0.0479, 0.188, 0.9634], ["C", "2i", 0.0001, 0.5367, 0.3901], ["C", "2i", 0.0049, 0.4242, 0.7293], ["C", "2i", 0.0483, 0.0833, 0.2133], ["C", "2i", 0.0631, 0.021, 0.4071], ["C", "2i", 0.0663, 0.8418, 0.5807], ["C", "2i", 0.1338, 0.8585, 0.4871], ["C", "2i", 0.1395, 0.383, 0.5704], ["C", "2i", 0.14, 0.4177, 0.4617], ["C", "2i", 0.2689, 0.0492, 0.2878], ["C", "2i", 0.2735, 0.0856, 0.1831], ["C", "2i", 0.2759, 0.7076, 0.474], ["C", "2i", 0.3055, 0.8593, 0.9721], ["C", "2i", 0.4081, 0.673, 0.9854], ["C", "2i", 0.4443, 0.6219, 0.8993], ["C", "2i", 0.4667, 0.5485, 0.087], ["O", "2i", 0.0031, 0.7094, 0.2154], ["O", "2i", 0.0203, 0.5256, 0.7609], ["O", "2i", 0.1373, 0.5277, 0.0626], ["O", "2i", 0.155, 0.9098, 0.9712], ["O", "2i", 0.2432, 0.3104, 0.9413], ["O", "2i", 0.3731, 0.9478, 0.9636], ["Br", "2i", 0.3296, 0.3091, 0.4086], ["Br", "2i", 0.3309, 0.2324, 0.6675], ["Br", "2i", 0.375, 0.7967, 0.7613], ["Br", "2i", 0.4265, 0.6191, 0.2036]]}}, "values": {"formation_energy_eV_per_atom": -0.336, "energy_above_hull_meV_per_atom": 291, "cohesive_energy_eV_per_atom": 4.83, "band_gap_eV": 3.55, "gap_is_direct": true, "least_direct_gap_eV": 3.55, "density_g_per_cm3": 2.63, "volume_Å3_per_atom": 12.12, "magnetic_order": "none", "covalent_groups_of_non_metals_per_formula_unit": {"C14H14N4": 1, "H2O": 4, "C8Br4O4": 2}, "dimensions_of_bonding": 3, "is_polar": false, "nearest_neighbours_Å": {"H–O": 0.98, "H–C": 1.07, "C–O": 1.23, "N–C": 1.32, "C–C": 1.36, "C–Br": 1.88, "N–Cd": 2.28}, "neighbours": {"N1": "3 C (1 at 1.35, 1 at 1.38 and 1 at 1.43 Å)", "N2": "2 C at 1.32 and 1.38 Å (106° apart) and 1 Cd at 2.28 Å", "H1, H2, H6, H7, H9, H10 and H11": "1 C at 1.07 to 1.09 Å", "H3, H4, H5 and H8": "1 O at 0.98 Å, facing 1 O at 1.78 to 1.90 Å (O–H···O 146 to 176°)", "Cd": "1 N at 2.28 Å and 5 O at 2.29 to 2.45 Å [CdNO₅ octahedron, angles 81 to 107°]", "C1, C6 and C13": "3 C at 1.39 to 1.52 Å", "C2 and C12": "2 O at 1.23 to 1.28 Å (126 to 127° apart) and 1 C at 1.52 Å", "C3": "1 H at 1.08 Å and 2 N at 1.32 and 1.35 Å (N–C–N 111°)", "C4": "2 C at 1.39 and 1.40 Å and 1 N at 1.43 Å", "C5": "1 H at 1.08 Å and 2 C at 1.39 Å (C–C–C 122°)", "C7, C8, C14 and C15": "2 C at 1.39 Å (120 to 121° apart) and 1 Br at 1.88 to 1.89 Å", "C9 and C10": "1 H at 1.07 to 1.08 Å, 1 C at 1.36 Å and 1 N at 1.38 Å (C–C–N 106 to 109°)", "C11": "3 H at 1.09 Å and 1 C at 1.50 Å", "O1": "1 C at 1.26 Å and 1 Cd at 2.29 Å (C–O–Cd 117°)", "O2 and O6": "1 C at 1.23 to 1.25 Å", "O3 and O5": "2 H at 0.98 Å (108 to 109° apart) and 1 Cd at 2.29 to 2.45 Å", "O4": "1 C at 1.28 Å and 2 Cd at 2.33 and 2.36 Å", "Br1, Br2, Br3 and Br4": "1 C at 1.88 to 1.89 Å"}, "shortest_distances_of_other_pairs_Å": {"Cd–Cd": 3.57}, "lowest_mixture_of_other_formulas": [{"formula": "C", "share_of_atoms": 0.327}, {"formula": "NH4Br", "space_group": "P-43m", "share_of_atoms": 0.308, "formation_energy_eV_per_atom": -0.6, "structure_is_from": "the Materials Project"}, {"formula": "CO2", "space_group": "Pa-3", "share_of_atoms": 0.173, "formation_energy_eV_per_atom": -1.384, "structure_is_from": "the Materials Project"}, {"formula": "H2O", "space_group": "R-3", "share_of_atoms": 0.115, "formation_energy_eV_per_atom": -1.067, "structure_is_from": "the Materials Project"}, {"formula": "CdBr2", "space_group": "P6_3mc", "share_of_atoms": 0.077, "formation_energy_eV_per_atom": -1.048, "structure_is_from": "the Materials Project"}], "energy_above_that_mixture_meV_per_atom": 291}, "measured": ["The calculation began from the structure of COD 7218517 (Yan et al., RSC Adv., 2014, doi:10.1039/C4RA10039E)."], "notes_on_the_results": {"notes": ["DFT reaches this structure both by itself and after a learned potential has taken the relaxation's first steps. No distortion of lower symmetry was looked for, except any that an order of spins or orbitals brings, so the crystal may be unstable against one.", "The crystal's relaxation moved far from the starting structure.", "Its cell's b ends 7% shorter than in the measured structure from which it began, which is beyond the usual error.", "Through its 1 N and 5 O, Cd shares an edge with 1 Cd. That count leaves out C and Br.", "No moments survive from a start with parallel spins.", "The band gap is direct, at Γ. The valence bands are as high at the zone-boundary point k = (0.5, 0, −0.5), to within 0.01 eV. Here k is in the reciprocal axes of the conventional cell."]}, "run_times": {"relaxation_and_ground_state": ["The learned potential PET-MAD, first guess at the structure, which DFT may not use (78 atoms): 56 s on 4 vCPUs (AMD EPYC).", "r²SCAN+rVV10 single point, 3 runs (78 atoms): from 20 s (12 k-points, spin-polarised) to 35 s (60 k-points) on 16 vCPUs (AMD EPYC), summing to 79 s.", "r²SCAN+rVV10 relaxation, 4 runs (78 atoms, 12 k-points): from 12 s (2 steps) to 67 s (16 steps) on 16 vCPUs (AMD EPYC), summing to 2.5 min.", "r²SCAN+rVV10 single point with band energies, 2 runs (78 atoms, 12 k-points): 25 s (bands at 29 k-points) and 58 s (bands at 94 k-points) on 16 vCPUs (AMD EPYC).", "Together these used 87 vCPU-minutes."]}}